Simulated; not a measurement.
{"series": "A free film of monoclinic (P2₁/c) ZrO2 with (001) faces, 4 layers of cations thick, bare", "what_changes": "the strain", "about": "These values are gathered from the members' own records, and the series may have further members that aren't given here. A pair of members is compared in the methods that have both. The methods disagree on it if two put it in opposite orders, each by more than any stated margin, and it's otherwise too close to tell if one is within that margin. Signs are counted likewise. A percentage is null where the mean size is within the margin. Agreement between methods doesn't show that they're right.", "quantities": [{"quantity": "the film's energy over the compound's usual crystal, in meV per cation", "methods_and_checks": ["Single points, in VASP unless another code is named, on r²SCAN+rVV10 structures that the learned potential PET-MAD searched, at 0 K with static nuclei. One-shot HSE06 is HSE06's energy and levels on r²SCAN+rVV10's orbitals, without self-consistency. r²SCAN+rVV10's bare surface energies, as means over Wulff shapes, against 17 measured on oxides, nearly all by calorimetry on powders: 28% off on average (our mark is 25%), and 7 are too large in size; the changes between them are 79% off (mark 50%), and 37 of 49 go the right way. This missed our marks. The measurements disagree too: monoclinic ZrO2 has 3.45 J/m² by its heat of solution (Radha et al., 2009), and 1.93 by that of adsorbing water (Drazin and Castro, 2015). r²SCAN+rVV10's shifts of the outer atoms, against 18 from diffraction on TiO2, Al2O3, MgO and ZnO: 64% off on average (our mark is 40%), and 12 are too large in size; 16 of 18 have the right sign. This missed our marks. A search with twice the effort, from another seed, found a lower form, by over 0.02 J/m², in 0 of 40 bare films that keep their phase. The largest gain was 0.00 J/m², or 0% of their mean surface energy. The records give the forms so found, but a film with no such start may have missed as much."], "members": [{"member": "at its crystal's own lattice", "r²SCAN+rVV10": 750.7, "r²SCAN": 650.4, "PBEsol": 637.4, "LDA": 759.8, "one-shot HSE06": 607.2, "HSE06": 607.5}, {"member": "with its lattice free", "note": "It has left its phase, as it was cut.", "r²SCAN+rVV10": 515.2, "r²SCAN": 423.7, "PBEsol": 397.5, "LDA": 497.3, "one-shot HSE06": 366.6, "HSE06": 367.4}], "agreement": {"margin": 4.0, "all methods": {"on_each_member's_sign": {"agree": 2, "disagree": 0}, "on_each_pair's_order": {"agree": 1, "disagree": 0}}, "r²SCAN against r²SCAN+rVV10": {"on_each_member's_sign": {"agree": 2, "disagree": 0}, "on_each_pair's_order": {"agree": 1, "disagree": 0}, "mean_difference": -95.9, "mean_absolute_difference_as_percent_of_the_mean_size": 15.2, "mean_absolute_difference_in_changes_between_members_as_percent_of_their_mean_size": 3.7}, "PBEsol against r²SCAN+rVV10": {"on_each_member's_sign": {"agree": 2, "disagree": 0}, "on_each_pair's_order": {"agree": 1, "disagree": 0}, "mean_difference": -116.0, "mean_absolute_difference_as_percent_of_the_mean_size": 18.2, "mean_absolute_difference_in_changes_between_members_as_percent_of_their_mean_size": 1.9}, "LDA against r²SCAN+rVV10": {"on_each_member's_sign": {"agree": 2, "disagree": 0}, "on_each_pair's_order": {"agree": 1, "disagree": 0}, "mean_difference": -4.4, "mean_absolute_difference_as_percent_of_the_mean_size": 2.1, "mean_absolute_difference_in_changes_between_members_as_percent_of_their_mean_size": 11.5}, "one-shot HSE06 against r²SCAN+rVV10": {"on_each_member's_sign": {"agree": 2, "disagree": 0}, "on_each_pair's_order": {"agree": 1, "disagree": 0}, "mean_difference": -146.0, "mean_absolute_difference_as_percent_of_the_mean_size": 23.1, "mean_absolute_difference_in_changes_between_members_as_percent_of_their_mean_size": 2.2}, "HSE06 against r²SCAN+rVV10": {"on_each_member's_sign": {"agree": 2, "disagree": 0}, "on_each_pair's_order": {"agree": 1, "disagree": 0}, "mean_difference": -146.0, "mean_absolute_difference_as_percent_of_the_mean_size": 23.0, "mean_absolute_difference_in_changes_between_members_as_percent_of_their_mean_size": 2.0}}}, {"quantity": "the film's gap, in eV", "methods_and_checks": ["Single points, in VASP unless another code is named, on r²SCAN+rVV10 structures that the learned potential PET-MAD searched, at 0 K with static nuclei. One-shot HSE06 is HSE06's energy and levels on r²SCAN+rVV10's orbitals, without self-consistency. The crystals' ionisation energies in HSE06, one-shot or self-consistent, against 9 from photoemission on oxides and GaN: 7% off on average (our mark is 10%), and 3 are too large in size; the changes between them are 71% off (mark 50%), and 24 of 27 go the right way. This missed our marks. A search with twice the effort, from another seed, found a lower form, by over 0.02 J/m², in 0 of 40 bare films that keep their phase. The largest gain was 0.00 J/m², or 0% of their mean surface energy. The records give the forms so found, but a film with no such start may have missed as much. One-shot gaps are wider than self-consistent ones by 10% in TiO2, 32% in CeO2, and within 5% of them in our other compounds that had both."], "members": [{"member": "at its crystal's own lattice", "r²SCAN+rVV10": 3.97, "one-shot HSE06": 5.17, "HSE06": 5.05}, {"member": "with its lattice free", "note": "It has left its phase, as it was cut.", "r²SCAN+rVV10": 4.71, "one-shot HSE06": 5.97, "HSE06": 5.85}], "agreement": {"margin": 0.05, "all methods": {"on_each_member's_sign": {"agree": 2, "disagree": 0}, "on_each_pair's_order": {"agree": 1, "disagree": 0}}, "one-shot HSE06 against r²SCAN+rVV10": {"on_each_member's_sign": {"agree": 2, "disagree": 0}, "on_each_pair's_order": {"agree": 1, "disagree": 0}, "mean_difference": 1.23, "mean_absolute_difference_as_percent_of_the_mean_size": 28.3, "mean_absolute_difference_in_changes_between_members_as_percent_of_their_mean_size": 8.1}, "HSE06 against r²SCAN+rVV10": {"on_each_member's_sign": {"agree": 2, "disagree": 0}, "on_each_pair's_order": {"agree": 1, "disagree": 0}, "mean_difference": 1.11, "mean_absolute_difference_as_percent_of_the_mean_size": 25.6, "mean_absolute_difference_in_changes_between_members_as_percent_of_their_mean_size": 8.1}}}]}